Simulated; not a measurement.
{"formula": "BiNiPuO6", "space_group": "P-31c", "property": "relaxed structure and formation energy", "method": {"name": "r²SCAN+U (U = 2.4 eV on Ni)", "program": "dft", "known_error": "On oxides and halides with a U in our tests, it missed measured formation enthalpies by 0.03 eV per atom and volumes by 1% on average."}, "notes": ["A learned potential took the relaxation's first steps, and DFT finished it. No distortion of lower symmetry was looked for, except any that an order of spins or orbitals brings, so the crystal may be unstable against one.", "The values with spin–orbit coupling rest on a further run, with no atom moved and the spins started along c. All the others leave it out. With Pa to Cm we haven't tested the coupling's effect on the formation energy against measurement, and it can differ much between functionals and between programs.", "The hull is built from a list of measured and predicted phases of these elements, in the same method. Most of those were relaxed by a learned potential and then loosely by DFT, which in a few left the potential's cell as it was.", "The energies of the metals with a U, and of O₂, F₂ and Cl₂, each have a shift that is fitted to measured formation enthalpies.", "The density takes Pu's mass number as 244.", "Our list of phases has no other structure of this formula, so none was compared.", "A partly filled 5f shell has several states in r²SCAN, and a calculation can end in one that is up to 0.1 eV per atom above the lowest, with another gap and another ranking of the magnetic orders.", "The moments on plutonium are the spins alone, without the orbital moment, which opposes the spin and is usually as large or larger. The real moments on plutonium, and their order, may be quite different, or they may vanish.", "Plutonium has no stable isotope, so this crystal is radioactive.", "Its two gaps alone don't show whether spin–orbit coupling has inverted the bands.", "With spin–orbit coupling a gap in r²SCAN+U is usually too narrow, unless the bands are inverted, so it needn't be nearer the real one than the gap without.", "r²SCAN+U can choose the wrong magnetic order, or give one to a crystal that really has none."], "structure": {"cell": {"a": 5.269, "c": 10.137}, "sites": [["Bi", "2b", 0, 0, 0], ["Ni", "2c", "1/3", "2/3", 0.25], ["Pu", "2d", "2/3", "1/3", 0.25], ["O", "12i", 0.0084, 0.3602, 0.6394]], "relaxed_in": "r²SCAN+U (U = 2.4 eV on Ni)", "before_relaxation": {"source": "a calculated one from the Alexandria database", "space_group": "P-31c", "cell": {"a": 5.335, "c": 10.161}, "sites": [["Bi", "2b", 0, 0, 0], ["Ni", "2c", "1/3", "2/3", 0.25], ["Pu", "2d", "2/3", "1/3", 0.25], ["O", "12i", 0.0097, 0.3608, 0.6392]]}}, "values": {"formation_energy_eV_per_atom": -1.88, "energy_above_hull_meV_per_atom": 29, "band_gap_eV": 0.97, "gap_is_direct": false, "least_direct_gap_eV": 1.18, "density_g_per_cm3": 8.28, "volume_Å3_per_atom": 13.54, "magnetic_order": "antiferromagnetic", "kind_of_order_is_decided_in_this_method": true, "net_moment_μB_per_formula_unit": 0.0, "formation_energy_with_spin_orbit_eV_per_atom": -1.889, "band_gap_with_spin_orbit_eV": 0.66, "dimensions_of_bonding": 3, "is_polar": false, "nearest_neighbours_Å": {"Pu–O": 2.01, "Ni–O": 2.07, "Bi–O": 2.35}, "neighbours": {"Bi": "6 O at 2.35 Å [BiO₆ octahedron]", "Ni": "6 O at 2.07 Å [NiO₆ octahedron, angles 82 to 93°]", "Pu": "6 O at 2.01 Å [PuO₆ octahedron, angles 85 to 92°]", "O": "1 Pu at 2.01 Å, 1 Ni at 2.07 Å and 1 Bi at 2.35 Å"}, "shortest_distances_of_other_pairs_Å": {"Ni–Pu": 3.04, "Bi–Ni": 3.96, "Bi–Pu": 3.96}, "lowest_mixture_of_other_formulas": [{"formula": "Bi2PuO6", "space_group": "Pca2_1", "share_of_atoms": 0.5, "formation_energy_eV_per_atom": -2.036, "structure_is_by_analogy": true}, {"formula": "Ni7O8", "space_group": "Fm-3m", "share_of_atoms": 0.238, "formation_energy_eV_per_atom": -1.166, "structure_is_from": "our own calculations"}, {"formula": "PuO2", "space_group": "Fm-3m", "share_of_atoms": 0.167, "formation_energy_eV_per_atom": -3.679, "structure_is_from": "the Materials Project"}, {"formula": "O2", "share_of_atoms": 0.095}], "energy_above_that_mixture_meV_per_atom": 29}, "notes_on_the_results": {"notes": ["Through its 6 O, Bi shares corners with 6 Ni and 6 Pu. Through its 6 O, Ni shares edges with 3 Pu, and corners with 6 Bi. Through its 6 O, Pu shares edges with 3 Ni, and corners with 6 Bi.", "The formation energy is relative to rhombohedral Bi, Ni's fitted energy, distorted δ-Pu (not its usual form, antiferromagnetic in r²SCAN, unlike the real metal) and O₂'s fitted energy.", "Occupations of the d shells' natural orbitals, out of 1 for each spin, with U = 2.4 eV on Ni: Ni, majority 0.99 × 5 and minority 0.99 × 2, 0.98, 0.16 × 2.", "The band gap is indirect, from a point near k = (0.65, −0.33, 0.05) to Γ. The least direct gap lies at M. r²SCAN puts the filled 5f levels of plutonium too high and the empty ones too low, so the real gap may be much wider than r²SCAN's, as it was by 1.5 to 2 eV in our tests of three dioxides. Here k is in the reciprocal axes of the conventional cell."]}, "run_times": {"relaxation_and_ground_state": ["The learned potential PET-OMat, first guess at the structure, which DFT may not use (18 atoms): 9 s on 4 vCPUs (AMD EPYC).", "r²SCAN+U single point, 10 runs (18 atoms): from 29 s (75 k-points, light settings) to 76 s (75 k-points, spin-polarised, light settings) on 4 vCPUs (Intel Xeon), summing to 8.1 min.", "r²SCAN+U single point, 26 runs (spin-polarised): from 11 s to 3.7 min (both of those: 36 atoms, 48 k-points, light settings) on 16 vCPUs, summing to 28 min.", "r²SCAN+U relaxation, 3 runs (18 atoms, spin-polarised): from 45 s (75 k-points, 5 steps) to 2.0 min (196 k-points, 4 steps) on 16 vCPUs (Intel Xeon), summing to 4.1 min.", "r²SCAN+U single point with band energies, 3 runs (18 atoms, 196 k-points, spin-polarised): from 60 s (bands at 12 k-points) to 69 s (bands at 22 k-points) on 16 vCPUs (Intel Xeon), summing to 3.2 min.", "r²SCAN+U single point with band energies (18 atoms, 75 k-points, bands at 11 k-points, spin-polarised): 1.8 min on 4 vCPUs (Intel Xeon).", "r²SCAN+U+SOC single point with band energies, 2 runs (18 atoms, 75 k-points): 3.9 min (bands at 11 k-points) and 14 min (with a search for the band edges over many further k-points) on 16 vCPUs (Intel Xeon).", "Together these used 15 vCPU-hours."]}}